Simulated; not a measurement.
{"formula": "Ni5PtZn6", "space_group": "Cmmm", "property": "electric field gradients and quadrupole couplings", "method": {"name": "r²SCAN", "program": "our DFT code", "known_error": "These runs use's own PAW data, which differ from the ground state's."}, "notes": ["The gradients are for atoms at rest. Vzz is the tensor's principal value of largest size. A coupling is the size of eQVzz/h, for the isotope's tabulated quadrupole moment Q (Stone, IAEA, INDC(NDS)-0833, 2021). A site's number counts its element's sites in the structure's order.", "Spin–orbit coupling is left out, which can move the gradients at and beside Pt. In our tests it moved some heavy elements' by next to nothing, and Bi's in Bi₂Se₃ by over half.", "We haven't compared a gradient at Pt with measurement, so the known error doesn't cover it."], "caution": "Some of these results are doubtful; see the notes after them.", "values": {"sites": {"Ni1": {"Vzz_1e21_V_per_m2": 1.8, "asymmetry": 0.11, "isotope": "61Ni", "quadrupole_coupling_size_MHz": 7.05, "highest_NQR_line_MHz": 3.53}, "Ni2": {"Vzz_1e21_V_per_m2": 1.88, "asymmetry": 0.04, "isotope": "61Ni", "quadrupole_coupling_size_MHz": 7.35, "highest_NQR_line_MHz": 3.68}, "Ni3": {"Vzz_1e21_V_per_m2": 2.37, "asymmetry": 0.02, "isotope": "61Ni", "quadrupole_coupling_size_MHz": 9.26, "highest_NQR_line_MHz": 4.63}, "Pt": {"Vzz_1e21_V_per_m2": 12.6, "asymmetry": 0.18, "Vzz_axis": "along c"}, "Zn1": {"Vzz_1e21_V_per_m2": 1.94, "asymmetry": 0.84, "isotope": "67Zn", "quadrupole_coupling_size_MHz": 5.73, "highest_NQR_line_MHz": 1.56}, "Zn2": {"Vzz_1e21_V_per_m2": -1.69, "asymmetry": 0.45, "isotope": "67Zn", "quadrupole_coupling_size_MHz": 4.99, "highest_NQR_line_MHz": 1.44}}}, "structure": {"cell": {"a": 3.845, "b": 11.554, "c": 6.509}, "sites": [["Ni", "2a", 0, 0, 0], ["Ni", "4i", 0, 0.3329, 0], ["Ni", "4j", 0, 0.3308, 0.5], ["Pt", "2d", 0, 0, 0.5], ["Zn", "4l", 0, 0.5, 0.2377], ["Zn", "8n", 0, 0.1701, 0.2443]], "relaxed_in": "r²SCAN", "starting_structure": "a calculated one from the Alexandria database"}, "ground_state": {"method": "r²SCAN", "program": "our DFT code", "energy_above_hull_meV_per_atom": 9, "magnetic_order": "none"}, "notes_on_the_results": {"notes": ["By Löwdin's projections in our DFT code, Pt's d orbitals hold 9.34 electrons, and dxy + dx²−y² − (dxz + dyz)/2 − dz² is −0.01, with z along the axis of Vzz. These counts move charge from anions to cations, so they compare only between sites with like neighbours, and to about 0.03 electron. A positive imbalance makes Vzz more positive, but uneven p orbitals, which aren't counted, often outweigh it.", "The gradient at Pt is what is left of large parts that cancel.", "The gradient at Ni1, Ni2 and Ni3 is less sure than the known error says. In our repeats of gradients over 0.3 × 10²¹ V/m² that passed our other checks, our DFT code's and VASP's sizes differed by over a quarter at 17 of 48 sites of Ni, against 4% of the sites of most other elements.", "At Ni1, Ni2, Ni3, Zn1 and Zn2, a coarser mesh of k-points may change the gradient by up to a quarter, or by 0.04 × 10²¹ V/m² where it is small.", "Where the asymmetry is near 1, Vzz's sign and axis say little."]}, "run_times": {"this_property": ["Our DFT code, r²SCAN single point with electric field gradients (12 atoms, 1,344 k-points): 79 s on 4 vCPUs (Intel Xeon).", "Our DFT code, r²SCAN single point with electric field gradients on a coarser k-mesh as a check (12 atoms, 600 k-points): 54 s on 4 vCPUs (Intel Xeon).", "Our DFT code, r²SCAN single point (12 atoms, 600 k-points): 61 s on 4 vCPUs (AMD EPYC).", "Together these used 13 vCPU-minutes."]}}